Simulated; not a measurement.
{"formula": "Ca2Ru7O18", "space_group": "P-1", "property": "Mössbauer parameters", "of": {"nucleus": "99Ru"}, "method": {"name": "r²SCAN", "program": "dft", "known_error": "In our tests its isomer shifts missed 11 measured ones by 0.06 mm/s on average, of a range of 1.9."}, "notes": ["The parameters are for atoms at rest. Velocities are for the γ ray of 89.4 keV. The coupling is eQVzz, for the excited level's tabulated quadrupole moment Q of +231 mb (Stone, IAEA, INDC(NDS)-0833, 2021). A site's number counts its element's sites in the structure's order.", "The hyperfine field rests on the calculated magnetic order, leaves out its orbital and dipolar parts, which can be as large, and isn't given as a value. In our tests on two oxides, with parallel spins, it was 0.9 and 2.9 times the measured one.", "The isomer shift is against Ru metal, from the density at the nucleus by a straight line that is fitted to the measured shifts of 11 sites. Four of those are complex ions, which we calculated in salts of our own choice. We haven't compared this nucleus's calculated couplings with measured ones.", "The gradients are those of the magnetic state, whose order, uneven filling of the orbitals or slight distortion can give a site a gradient or an asymmetry that the structure's symmetry forbids.", "The gradient at Ru depends on how its open d shell is filled, which spin–orbit coupling, left out here, can change. In our tests on four salts of Fe with nearly degenerate d orbitals, the splittings were mostly 1.6 to 3 times too large.", "The remaining notes are on the crystal's structure and ground state.", "r²SCAN can choose the wrong magnetic order, or give one to a crystal that really has none."], "caution": "The crystal's structure or ground state is in some doubt; see the notes after the results.", "values": {"sites": {"Ru1": {"isomer_shift_mm_per_s": -0.18, "quadrupole_coupling_mm_per_s": 0.69, "Vzz_1e21_V_per_m2": 8.87, "asymmetry": 0.48, "Vzz_axis": "towards a neighbouring O", "contact_hyperfine_field_T": null}, "Ru2": {"isomer_shift_mm_per_s": -0.11, "quadrupole_coupling_mm_per_s": 0.86, "Vzz_1e21_V_per_m2": 11.2, "asymmetry": 0.25, "Vzz_axis": "towards a neighbouring O", "contact_hyperfine_field_T": null}, "Ru3": {"isomer_shift_mm_per_s": -0.01, "quadrupole_coupling_mm_per_s": -0.49, "Vzz_1e21_V_per_m2": -6.28, "asymmetry": 0.71, "Vzz_axis": "towards a neighbouring O", "contact_hyperfine_field_T": null}, "Ru4": {"isomer_shift_mm_per_s": -0.05, "quadrupole_coupling_mm_per_s": -0.19, "Vzz_1e21_V_per_m2": -2.46, "asymmetry": 0.77, "Vzz_axis": "at 42° to its shortest bond (to O)", "contact_hyperfine_field_T": null}}, "mean_isomer_shift_mm_per_s": -0.08}, "structure": {"cell": {"a": 6.553, "b": 6.988, "c": 7.615, "alpha": 92.17, "beta": 95.2, "gamma": 116.11}, "sites": [["Ca", "2i", 0.3226, 0.6753, 0.0679], ["Ru", "1a", 0, 0, 0], ["Ru", "2i", 0.1629, 0.3786, 0.6946], ["Ru", "2i", 0.2111, 0.8834, 0.689], ["Ru", "2i", 0.3837, 0.2826, 0.381], ["O", "2i", 0.0472, 0.2706, 0.9132], ["O", "2i", 0.0884, 0.1298, 0.2467], ["O", "2i", 0.0963, 0.7589, 0.4584], ["O", "2i", 0.1087, 0.6101, 0.7875], ["O", "2i", 0.2742, 0.1658, 0.6024], ["O", "2i", 0.2982, 0.0256, 0.9271], ["O", "2i", 0.319, 0.5164, 0.4814], ["O", "2i", 0.4841, 0.5402, 0.8131], ["O", "2i", 0.4889, 0.0822, 0.3194]], "relaxed_in": "r²SCAN", "starting_structure": "a guess, made by putting other elements into another crystal's structure, and relaxing or resizing it with learned potentials"}, "ground_state": {"method": "r²SCAN", "program": "dft", "energy_above_hull_meV_per_atom": 48, "magnetic_order": "antiferromagnetic"}, "notes_on_the_results": {"notes": ["At Ru1 the calculation gives a contact hyperfine field of size 35.9 T.", "At Ru2 the calculation gives a contact hyperfine field of size 24.7 T.", "At Ru3 the calculation gives a contact hyperfine field of size 35.4 T.", "At Ru4 the calculation gives a contact hyperfine field of size 42.9 T.", "By Löwdin's projections, Ru1's d orbitals hold 6.17 electrons, and dxy + dx²−y² − (dxz + dyz)/2 − dz² is +0.49, with z along the axis of Vzz; Ru2's d orbitals hold 6.20 electrons, and dxy + dx²−y² − (dxz + dyz)/2 − dz² is +0.49, with z along the axis of Vzz; Ru3's d orbitals hold 6.08 electrons, and dxy + dx²−y² − (dxz + dyz)/2 − dz² is −0.02, with z along the axis of Vzz. These counts move charge from anions to cations, so they compare only between sites with like neighbours, and to about 0.03 electron. A positive imbalance makes Vzz more positive, but uneven p orbitals, which aren't counted, often outweigh it.", "The remaining notes are on the crystal's structure and ground state.", "Against the structure on which the magnetic orders were first compared, the lowest one's relaxation strains the crystal by up to 1.5% and shifts atoms by up to 0.12 Å.", "Without a U, the gap in r²SCAN of a compound with moments on an open d shell can be several times too narrow.", "The ground state leaves out spin–orbit coupling, which is strong on Ru, and can change or remove the moments, and with them the order and any gap."]}, "run_times": {"this_property": ["r²SCAN single point with electric field gradients (54 atoms, 192 k-points, spin-polarised): 20 min on 16 vCPUs (AMD EPYC).", "r²SCAN single point (54 atoms, 192 k-points, spin-polarised): 16 min on 16 vCPUs (AMD EPYC).", "Together these used 9.6 vCPU-hours."]}}